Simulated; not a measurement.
{"formula": "K8O3Br2", "space_group": "C2/m", "property": "spin–orbit splittings at the band edges", "method": {"name": "r²SCAN with spin–orbit coupling", "program": "dft", "known_error": "In our tests on 11 semiconductors with no atom heavier than tellurium, r²SCAN's split-off energies were typically 5% under the measured ones (in Carrier and Wei, arXiv:cond-mat/0403409), while its gaps are usually too narrow, and its spin splittings have had only one test against measurement (Sakano et al., arXiv:1205.3005)."}, "notes": ["The bands, and so the gap, were made self-consistent with spin–orbit coupling, with no atom moved.", "The crystal has an inversion, which with time reversal keeps every level twofold, so no band's spins are split.", "Coordinates of k are in the reciprocal axes of the conventional cell.", "The remaining notes are on the crystal's structure and ground state.", "The gap in r²SCAN+rVV10 is typically 20 to 30% too narrow, by our tests."], "structure": {"cell": {"a": 15.345, "b": 8.126, "c": 6.88, "beta": 109.58}, "sites": [["K", "4i", 0.0879, 0, 0.4009], ["K", "4i", 0.3945, 0, 0.5144], ["K", "8j", 0.0946, 0.2132, 0.8826], ["O", "2a", 0, 0, 0], ["O", "4h", 0, 0.2585, 0.5], ["Br", "4i", 0.2747, 0, 0.8353]], "relaxed_in": "r²SCAN+rVV10", "starting_structure": "a calculated one from the Alexandria database"}, "values": {"r²SCAN_gap_without_the_coupling_eV": 1.3, "r²SCAN_gap_with_the_coupling_eV": 1.3, "valence_top_at": "near k = (0, 0.5, 0)", "conduction_bottom_at": "Γ", "valence_spin_splitting_meV": 0, "valence_spin_splitting_coefficient_α_eV_Å": 0, "conduction_spin_splitting_meV": 0, "conduction_spin_splitting_coefficient_α_eV_Å": 0}, "ground_state": {"method": "r²SCAN+rVV10", "program": "dft", "energy_above_hull_meV_per_atom": 53, "magnetic_order": "none"}, "notes_on_the_results": {"notes": ["Without the coupling, neither edge is a threefold level that lies clear of the other bands, so no split-off energy is given."]}, "run_times": {"this_property": ["r²SCAN single point (13 atoms, 30 k-points): 14 s on 4 vCPUs (Intel Xeon).", "r²SCAN single point (13 atoms, 120 k-points): 9 s on 16 vCPUs (Intel Xeon).", "r²SCAN single point with band energies (13 atoms, 30 k-points, bands at 77 k-points): 16 s on 16 vCPUs (Intel Xeon).", "r²SCAN single point with band energies (13 atoms, 30 k-points, bands at 20 k-points): 27 s on 4 vCPUs (Intel Xeon).", "r²SCAN+SOC single point with band energies (13 atoms, 30 k-points, with a search for the band edges over many further k-points): 30 s on 16 vCPUs (Intel Xeon).", "Together these used 17 vCPU-minutes."]}}